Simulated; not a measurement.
{"material": "amorphous Ta₅₁Te₄₉ oxide", "family": "optical oxide films and glasses", "design": {"base": "Ta", "second": "Te", "second_percent": 49, "third": null, "third_percent": 0, "fourth": null, "fourth_percent": 0}, "nominal_atomic_percent": {"O": 69.28, "Ta": 15.67, "Te": 15.05}, "method": "The learned potential PET-MAD-S 1.6 cooled 6 melts of about 102 atoms (starting temperature 3800 to 4400 K) at 84 to 96 K/ps, with its pressure corrected to DFT's, to 45% of their starting temperature, and then to 300 K in a few ps. r²SCAN+rVV10 then relaxed each glass's atoms and volume at 0 K. Springs kept the hot anions from pairing. So fast a quench leaves more disorder than a real glass has, and the composition may really crystallise or unmix. VASP then calculated the cells in r²SCAN+rVV10 at one k-point, without spin. A learned potential proposes how the ions follow a strain or a field, and directions in which it slides are pinned. That can leave one cell's modulus a fifth too high. The moduli are Voigt's averages, an upper bound. Neighbours are counted within 1.32 times the cation's usual distance to its three nearest anions, and their means are over the cations. The mean bond length averages each kind of bond's median. The formation energy is from the elements' crystals and molecules, with no correction. The electrons' responses are plain r²SCAN's. The spectrum is of independent electrons on a finer mesh, with the empty bands raised by HSE06's shift. Tauc's line is fitted where α is 30,000 to 200,000 per cm, and no gap is given where it ends well below the cells' lowest transitions. The index is at 633 nm, from ε∞ in a finite field, with that spectrum's dispersion.", "check_against_measurements": {"summary": "Against measurements on dense films and bulk glasses of oxides and oxynitrides, this method's mean error, and its root-mean-square error in a change, were: density 1% low and 5% (45 cases); Young's modulus 18% low and 21% (29 cases); index 1% high and 3% (34 cases); dielectric constant κ 3% low and 37% (76 cases); Tauc gap 13% low and 23% (31 cases, and 1 with no value). Over amorphous materials of all sorts, they were 1% high and 2% for 50 bond lengths, and 1% high and 13% for 53 coordination numbers. No formation energy or thermal conductivity was compared.", "properties": {"density": {"bar": "met", "least_change_taken_as_resolved": "12%"}, "Young's modulus": {"bar": "missed, with an error in a change of 21% (23% among films), against a bar of 11% and 64% for predicting no change", "least_change_taken_as_resolved": "26%"}, "refractive index": {"bar": "missed, with an error in a change of 4.1% among films, against a bar of 3.5% and 19% for predicting no change", "least_change_taken_as_resolved": "7%"}, "dielectric constant κ": {"bar": "missed, with an error in a change of 37% (45% among films), against a bar of 15% and 90% for predicting no change", "least_change_taken_as_resolved": "57%"}, "Tauc gap": {"bar": "missed, with an error in a change of 23%, against a bar of 9% and 39% for predicting no change", "least_change_taken_as_resolved": "26%"}, "mean bond length": {"bar": "missed, with an error in a change of 2.7% among films, against a bar of 2% and 22% for predicting no change", "least_change_taken_as_resolved": "4%"}, "mean coordination number": {"bar": "missed, with an error in a change of 13% (15% among films), against a bar of 10% and 69% for predicting no change", "least_change_taken_as_resolved": "17%"}}}, "density_g_per_cm3": {"mean": 6.527, "standard_error": 0.05, "cells": 6}, "youngs_modulus_gpa": {"mean": 66.212, "standard_error": 4.444, "cells": 6}, "refractive_index": {"mean": 2.148, "standard_error": 0.009, "cells": 4}, "static_dielectric_constant": {"mean": 21.48, "standard_error": 0.697, "cells": 4}, "tauc_gap_ev": {"mean": 3.906, "standard_error": 0.016, "cells": 4}, "mean_coordination": {"mean": 4.835, "standard_error": 0.041, "cells": 6}, "mean_bond_length_angstrom": {"mean": 1.959, "standard_error": 0.003, "cells": 6}, "formation_energy_ev_per_atom": {"mean": -2.155, "standard_error": 0.008, "cells": 6}, "neighbours": {"O": {"Ta": {"number": 1.309, "median_distance_angstrom": 1.975}, "Te": {"number": 0.835, "median_distance_angstrom": 1.934}}, "Ta": {"O": {"number": 5.781, "median_distance_angstrom": 1.975}}, "Te": {"O": {"number": 3.848, "median_distance_angstrom": 1.934}}}, "spectrum": {"note": "Near and below the gap it includes the defect states that so fast a quench leaves.", "photon_energy_ev": [2.9, 3.4, 3.9, 4.4, 4.9, 5.4, 5.9, 6.4, 6.9], "epsilon_2": [0.0, 0.0, 0.016, 0.448, 1.563, 3.334, 5.171, 5.931, 5.944]}, "notes_on_the_results": {"remarks": ["HSE06's highest filled and lowest empty levels at Γ, which may be a defect's, lie 4.11, 3.80, 3.79, 3.84 eV apart in the cells. It puts the six levels on each side of the gap 0.92 eV further apart, on average, than r²SCAN does.", "Tauc's line is fitted to the cells' mean r²SCAN spectrum of independent electrons, raised by that much, where α is 30,000 to 200,000 cm⁻¹. α first reaches 10,000 cm⁻¹ at 4.15 eV and 100,000 cm⁻¹ at 4.70 eV.", "The cells' own indices are 2.129, 2.170, 2.149, 2.142, and those cells' mean density is 6.578 g/cm³."]}, "run_times": ["melt and quench on the learned potential PET-MAD-S 1.6 (with VASP's single points, to correct its pressure), 6 runs (101 to 104 atoms): 7,932 to 11,819 s each on 4 vCPUs (AMD EPYC, Intel Xeon).", "r²SCAN+rVV10 relaxation in VASP, 6 runs (101 to 104 atoms): 480 to 1,740 s each on 16 vCPUs (AMD EPYC, Intel Xeon).", "r²SCAN response to a field in VASP, 4 runs (101 to 104 atoms): 2,056 to 3,101 s each on 16 vCPUs (AMD EPYC).", "r²SCAN+rVV10 force constants in VASP, 4 runs (101 to 104 atoms): 688 to 1,068 s each on 16 vCPUs (AMD EPYC).", "r²SCAN+rVV10 elastic constants in VASP, 6 runs (101 to 104 atoms): 789 to 1,578 s each on 16 vCPUs (AMD EPYC).", "HSE06 levels in VASP, 4 runs (101 to 104 atoms): 231 to 328 s each on 16 vCPUs (AMD EPYC, Intel Xeon).", "r²SCAN optical spectrum in VASP, 4 runs (101 to 104 atoms): 528 to 1,117 s each on 16 vCPUs (AMD EPYC, Intel Xeon)."]}